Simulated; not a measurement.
{"formula": "Sr2Ni4BiSb3", "space_group": "P-4m2", "property": "orbital make-up of the electronic states", "method": {"name": "r²SCAN, with Löwdin's projections of the states", "program": "our DFT code", "known_error": "In our tests on 61 crystals, our DFT code and VASP agreed within 0.05 eV on a centre and 1 point on a share nine times in ten, but another choice of orbitals often changes a share by 10 to 60% of itself, and typically moves a centre by 0.1 eV, or by 0.3 for an early metal's d and 0.7 for a metal's p."}, "notes": ["Our DFT code projects the states on free atoms' orbitals, made orthogonal by Löwdin's method, and our own script averages over energy, so counts and shares are approximate.", "A shell's centre is the mean energy of the middle 80% of its filled states, over all its element's atoms, and its marks are the means around their 10% and 90% points. Its count includes its share of the bonds, so a formally empty shell has one too.", "Energies are from the Fermi level, and states are counted down to −12 eV, or −17 for Bi 6s, Bi 6p, Sb 5s and Sb 5p. A shell may have gaps between its marks, so its centre is a mean and needn't be a level. Weight in a distant band can pull a mark far out, and the centre too.", "Densities of states are of both spins, and are converged to about 5%, except beside narrow peaks and in dips. Those at the Fermi level are averaged over about 0.1 eV, so beside a steep edge they take in its tail.", "The rest of the states lies in shells that aren't named, such as most elements' outer s, or in no orbital, as between the atoms. Most metals' empty p shells aren't projected on, so their neighbours' counts and shares take in part of that weight.", "The empty d shell of Sr is projected on for the shares, and not for the counts.", "The d shell of Sr is wide enough to take in part of the neighbours' states, so its weight at the Fermi level can be too high.", "These states are calculated without spin–orbit coupling, which would split Bi 6p and Sb 5p."], "structure": {"cell": {"a": 4.54, "c": 10.265}, "sites": [["Sr", "2g", 0, 0.5, 0.2368], ["Ni", "1a", 0, 0, 0], ["Ni", "1b", 0.5, 0.5, 0], ["Ni", "2g", 0, 0.5, 0.6293], ["Bi", "1c", 0.5, 0.5, 0.5], ["Sb", "1d", 0, 0, 0.5], ["Sb", "2g", 0, 0.5, 0.878]], "relaxed_in": "r²SCAN", "starting_structure": "a calculated one from the Alexandria database"}, "values": {"filled_shells": {"Ni 3d": {"electrons_per_atom": 9.0, "centre_eV": -1.66, "lower_mark_eV": -3.1, "upper_mark_eV": -0.7}, "Bi 6s": {"electrons_per_atom": 1.8, "centre_eV": -11.41, "lower_mark_eV": -12.9, "upper_mark_eV": -5.0}, "Bi 6p": {"electrons_per_atom": 3.6, "centre_eV": -3.63, "lower_mark_eV": null, "upper_mark_eV": -1.0}, "Sb 5s": {"electrons_per_atom": 1.7, "centre_eV": -9.86, "lower_mark_eV": -10.9, "upper_mark_eV": -6.0}, "Sb 5p": {"electrons_per_atom": 4.0, "centre_eV": -3.4, "lower_mark_eV": -5.3, "upper_mark_eV": -0.8}}, "states_at_the_fermi_level_per_eV_per_atom": 0.55, "mean_states_per_eV_per_atom_in_ranges_from_the_fermi_level": {"−1.5 to 0 eV": 1.25, "−0.3 to 0 eV": 0.66, "0 to 0.3 eV": 0.49, "0 to 1.5 eV": 0.36}, "shares_at_the_fermi_level_percent": {"Ni 3d": 49, "Sb 5p": 23, "Sr 4d": 13, "Bi 6p": 5, "Sb 5s": 2, "Bi 6s": 1, "the rest": 7}, "states_at_the_fermi_level_per_eV_per_atom_of_its_element": {"Sr 4d": 0.36, "Ni 3d": 0.67, "Bi 6s": 0.058, "Bi 6p": 0.3, "Sb 5s": 0.037, "Sb 5p": 0.43}}, "ground_state": {"method": "r²SCAN", "program": "our DFT code", "energy_above_hull_meV_per_atom": 34, "magnetic_order": "none"}, "notes_on_the_results": {"notes": ["Part of Bi 6p lies far down, among the s bands, which pull its lower mark down to −7.1 eV, so that isn't given as a value.", "Within 1.5 eV of the Fermi level the density of states, per eV and atom and averaged over about 0.1 eV, is highest (3.07) at −1.45 eV. It stays above half of that from −1.93 to −1.18 eV, which reaches beyond those 1.5 eV. Within 1.5 eV of the Fermi level it is lowest (0.17) at the upper end of that range."]}, "run_times": {"this_property": ["Our DFT code, r²SCAN single point with density of states, 2 runs (10 atoms, 256 k-points, 1,575-point k-mesh for the density of states): 43 to 52 s each on 16 vCPUs (AMD EPYC).", "Of these, the runs added for the analysis of the shells (methods run: r²SCAN) used 14 vCPU-minutes.", "Of these, the runs added for the analysis of the Fermi level (methods run: r²SCAN) used 11 vCPU-minutes.", "A calculation may also rest on runs that weren't added for it."]}}